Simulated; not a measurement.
{"material": "amorphous SiO₂/largely crystalline HfO₂ with an oxide layer of 75% Al and 25% Nb", "family": "dipole layers between amorphous silica and largely crystalline hafnia", "design": {"dopant": "Nb", "codopant": "Al", "share": 75}, "added_cations_1e14_per_cm2": {"Al": 5.44, "Nb": 1.81}, "method": "Learned potentials made this structure. NEP89 quenched the two films, and PET-MAD relaxed them, and then, with every mass set to 25 u, melted the middle of the stack at 5000 K, held it at 3200 K for 4.5 ps, cooled it to 1400 K in 9 ps and then to 100 K, and relaxed it. r²SCAN at 500 eV (PAW, Γ point, dipole correction) then relaxed it for up to 12 steps, towards 0.12 eV/Å. Atoms tagged 0 stayed where the potentials put them, and those tagged 2 moved as one body. The undoped stacks' and crystalline oxides' values were calculated beforehand in the DFT code, with the same PAW files. A threshold shift is the vacuum step of a blank, which is the same stack with a layer of HfO₂, less this stack's.", "check_against_measurements": "This method missed its check: for six elements, differences between mean shifts were 0.32 V off, where 0.25 was allowed and predicting no change gives 0.44. That supports a large change's direction, and not its size. The other quantities are unchecked. Measured with Al alone, in other stacks: +40 mV for each 10¹⁴/cm² (Suarez-Segovia et al., IEEE Electron Device Letters), and +0.12 V for 0.56 nm of its oxide (Zheng et al., IEEE Transactions on Electron Devices, 2022). No measured shift was compared for Nb.", "limits": "There is no silicon channel, gate metal or fixed charge, and the layer was put at the interface by hand. The potentials have no explicit long-range electrostatics. PET-MAD's energies favour large dipoles more than r²SCAN's do, so it probably exaggerates differences between layers. The slab's free faces can set its gap. The melt's height is fixed by an assumed volume for each oxide, which the added thickness mostly repeats.", "note": "This is one small glass. Its step scatters from glass to glass by 0.6 to 1.2 V, depending on the layer, so only the mean of many is a prediction. A state's shares are as the DFT code divides it among the atoms, and another division would give other shares.", "zero_of_the_shifts": "The blank only adds HfO₂ to HfO₂, which should shift nothing, yet its vacuum step lies 0.26 ± 0.05 V from that of the stack with no layer, for an unknown cause. So the zero of these shifts is unsure by about that much, and those from the blank were mostly more negative than the measured ones.", "threshold_shift_of_all_cells_V": {"mean": 0.291, "standard_error": 0.074, "cells": 128, "mean_from_the_stack_with_no_layer": 0.556}, "r2SCAN": {"vacuum_step_hafnia_less_silica_eV": -2.061, "slab_gap_eV": 3.701, "highest_filled_state_shares": {"O": 0.95, "Si": 0.0, "Hf": 0.03, "Nb": 0.0, "Al": 0.01}, "lowest_empty_state_shares": {"O": 0.4, "Si": 0.0, "Hf": 0.59, "Nb": 0.0, "Al": 0.0}, "threshold_shift_V": 0.386, "largest_force_left_eV_per_angstrom": 0.088, "dopants": {"Al": {"effective_coordination_number": 4.27, "oxygen_bond_angstrom": 1.802, "share_of_its_oxygens_on_Si": 0.15, "share_of_its_oxygens_on_Hf": 0.65}, "Nb": {"effective_coordination_number": 4.4, "oxygen_bond_angstrom": 1.896, "share_of_its_oxygens_on_Si": 0.3, "share_of_its_oxygens_on_Hf": 0.3}}, "Si_O_Si_bridges": 44, "oxygens_on_one_Si": 8, "O_O_bonds": 0}, "structure_from_the_learned_potentials": {"cell_angstrom": [10.5, 10.5, 29.0], "elements": "O O O Si O O O Si Si Si O O O O Si O O O O O O O O O O Si Si O O O Si Si O Si O O Si O O O Si Si Si O Si O O Si O O O O O O O O Si O Si O O Si Si O Si O Si Si O Si O O O Hf O O Hf O O Hf O O O Hf O O Hf Hf Hf O O Hf Hf O O O Hf Hf O O O O O O O Hf O Hf Hf Hf O O O O O O O Hf O O Hf O O Hf O Hf O O O Hf Hf O Hf O O O O O O O O Hf Hf O O Nb Nb O O O O O O O O Al Al O Al Al Al O O Al O O", "tags": "1001110110101101100000101001101011100010000010100111001000101100001101112212211111121222211122112122221221111212122211112211211111112121122221211111111111111111111111", "positions_angstrom": [[5.061, 8.337, 11.268], [8.244, 7.063, 5.195], [1.873, 1.411, 7.014], [2.633, 5.223, 11.308], [1.356, 4.971, 12.285], [2.199, 6.26, 10.18], [1.326, 9.439, 7.283], [7.833, 6.002, 11.128], [9.902, 2.607, 9.639], [7.905, 9.722, 8.49], [5.43, 0.98, 13.906], [9.821, 8.393, 6.473], [7.513, 7.537, 11.523], [10.247, 1.806, 12.934], [4.308, 3.884, 6.403], [0.547, 10.242, 11.331], [5.628, 3.285, 10.215], [9.495, 9.501, 8.82], [7.973, 9.884, 5.279], [5.726, 4.216, 5.68], [7.394, 2.097, 5.547], [3.8, 10.243, 7.508], [6.886, 9.991, 12.309], [7.485, 3.846, 7.596], [7.584, 5.901, 9.513], [7.238, 3.66, 5.983], [0.405, 1.994, 6.763], [0.75, 2.42, 10.56], [6.866, 4.916, 11.871], [1.698, 5.361, 7.75], [3.977, 7.641, 12.292], [2.68, 9.256, 8.131], [3.176, 3.944, 10.48], [2.14, 9.804, 11.301], [9.087, 1.465, 10.514], [7.784, 0.582, 7.609], [1.443, 4.853, 6.219], [3.001, 4.612, 5.709], [4.857, 3.422, 12.806], [8.394, 4.509, 5.205], [8.338, 4.94, 8.454], [3.43, 1.327, 7.404], [1.965, 6.646, 8.689], [0.536, 7.417, 8.746], [6.598, 8.84, 11.198], [4.382, 4.26, 8.007], [9.274, 4.073, 9.474], [0.031, 8.687, 7.876], [7.431, 8.528, 7.452], [2.504, 9.708, 9.705], [2.802, 0.361, 12.331], [4.474, 7.783, 13.804], [0.649, 3.451, 6.126], [0.347, 5.81, 5.416], [6.97, 9.554, 9.787], [4.195, 2.248, 6.316], [9.213, 5.822, 5.731], [9.158, 5.789, 7.358], [6.097, 3.501, 11.747], [9.852, 1.128, 5.883], [2.533, 8.347, 11.956], [10.458, 1.248, 11.459], [8.248, 0.815, 6.056], [3.086, 7.684, 8.07], [8.273, 8.459, 6.036], [10.147, 2.132, 8.159], [10.422, 5.561, 12.793], [4.227, 3.37, 9.389], [3.798, 1.894, 8.876], [6.876, 0.875, 13.101], [0.028, 7.115, 13.293], [3.82, 6.02, 12.069], [9.255, 1.032, 21.529], [5.332, 9.868, 22.23], [1.905, 7.716, 15.417], [4.058, 2.726, 23.428], [5.531, 6.189, 21.918], [4.829, 7.097, 19.223], [9.648, 7.886, 21.197], [2.595, 4.026, 19.746], [7.347, 8.03, 17.858], [2.54, 6.622, 17.817], [7.716, 3.898, 15.223], [2.951, 7.751, 23.174], [5.057, 6.456, 16.425], [1.163, 4.402, 21.735], [5.425, 2.656, 21.887], [7.885, 0.989, 23.066], [0.494, 6.398, 21.717], [8.972, 8.706, 15.422], [3.778, 8.841, 17.575], [7.686, 0.719, 19.684], [2.711, 4.404, 23.037], [3.512, 9.706, 23.623], [9.017, 3.76, 21.184], [7.342, 6.851, 20.88], [0.093, 2.6, 21.994], [2.561, 0.686, 19.661], [6.13, 8.137, 22.719], [6.98, 5.976, 23.415], [3.917, 4.309, 21.392], [6.446, 4.374, 21.511], [4.129, 9.757, 19.775], [8.845, 9.51, 23.028], [1.257, 8.346, 22.265], [0.315, 2.422, 17.68], [1.421, 2.399, 20.225], [3.794, 8.005, 15.674], [8.32, 4.085, 19.043], [8.106, 7.61, 22.589], [7.93, 0.948, 14.295], [9.254, 2.659, 23.547], [2.727, 2.077, 14.527], [1.58, 2.734, 23.6], [1.682, 6.16, 23.479], [1.235, 0.743, 22.059], [6.778, 9.368, 20.174], [5.618, 9.094, 18.455], [9.132, 2.188, 18.792], [1.906, 6.242, 20.192], [10.342, 9.839, 21.466], [3.985, 7.779, 21.516], [9.25, 9.885, 19.676], [5.394, 2.705, 18.095], [6.269, 0.046, 23.805], [2.906, 8.01, 19.448], [1.522, 9.477, 19.99], [6.732, 2.675, 19.655], [10.342, 7.852, 18.313], [0.446, 6.064, 17.823], [9.115, 2.543, 14.389], [6.318, 0.57, 18.215], [8.017, 4.302, 22.913], [1.333, 4.115, 18.173], [6.548, 0.927, 21.501], [10.269, 2.135, 15.857], [9.434, 5.792, 19.432], [6.779, 2.741, 23.396], [9.41, 6.035, 22.925], [3.935, 0.929, 21.552], [4.136, 6.017, 23.437], [8.662, 7.851, 19.368], [2.81, 1.125, 23.198], [10.307, 6.404, 15.967], [1.703, 1.061, 17.932], [4.433, 2.705, 14.513], [0.189, 8.234, 14.797], [9.83, 4.627, 14.011], [0.876, 9.909, 14.328], [3.919, 2.266, 19.392], [5.988, 9.156, 16.014], [9.336, 5.644, 11.597], [3.565, 10.02, 15.102], [6.69, 4.339, 17.71], [7.565, 6.349, 15.646], [6.362, 5.06, 16.023], [4.247, 6.055, 17.91], [4.136, 4.405, 18.415], [8.999, 5.216, 15.61], [2.369, 0.33, 14.045], [5.171, 0.116, 15.489], [5.014, 1.702, 16.277], [7.046, 2.257, 12.239], [7.478, 8.077, 16.079], [4.867, 4.145, 15.541], [9.435, 4.44, 17.291]]}, "structure_after_r2SCAN": {"cell_angstrom": [10.5, 10.5, 29.0], "elements": "O O O Si O O O Si Si Si O O O O Si O O O O O O O O O O Si Si O O O Si Si O Si O O Si O O O Si Si Si O Si O O Si O O O O O O O O Si O Si O O Si Si O Si O Si Si O Si O O O Hf O O Hf O O Hf O O O Hf O O Hf Hf Hf O O Hf Hf O O O Hf Hf O O O O O O O Hf O Hf Hf Hf O O O O O O O Hf O O Hf O O Hf O Hf O O O Hf Hf O Hf O O O O O O O O Hf Hf O O Nb Nb O O O O O O O O Al Al O Al Al Al O O Al O O", "tags": "1001110110101101100000101001101011100010000010100111001000101100001101112212211111121222211122112122221221111212122211112211211111112121122221211111111111111111111111", "positions_angstrom": [[5.156, 8.406, 11.307], [8.244, 7.063, 5.195], [1.873, 1.411, 7.014], [2.74, 5.261, 11.294], [1.49, 5.028, 12.303], [2.225, 6.267, 10.176], [1.326, 9.439, 7.283], [7.949, 6.04, 11.122], [9.965, 2.635, 9.638], [7.905, 9.722, 8.49], [5.685, 1.096, 13.943], [9.821, 8.393, 6.473], [7.605, 7.566, 11.539], [10.544, 1.998, 12.936], [4.308, 3.884, 6.403], [0.724, 10.36, 11.389], [5.698, 3.31, 10.163], [9.495, 9.501, 8.82], [7.973, 9.884, 5.279], [5.726, 4.216, 5.68], [7.394, 2.097, 5.547], [3.8, 10.243, 7.508], [7.031, 10.009, 12.352], [7.485, 3.846, 7.596], [7.65, 5.949, 9.515], [7.238, 3.66, 5.983], [0.405, 1.994, 6.763], [0.872, 2.516, 10.478], [7.006, 4.919, 11.839], [1.698, 5.361, 7.75], [4.08, 7.678, 12.304], [2.68, 9.256, 8.131], [3.265, 3.962, 10.5], [2.287, 9.849, 11.314], [9.24, 1.511, 10.602], [7.784, 0.582, 7.609], [1.443, 4.853, 6.219], [3.001, 4.612, 5.709], [5.018, 3.469, 12.795], [8.394, 4.509, 5.205], [8.338, 4.94, 8.454], [3.43, 1.327, 7.404], [1.965, 6.646, 8.689], [0.536, 7.417, 8.746], [6.698, 8.878, 11.234], [4.382, 4.26, 8.007], [9.27, 4.074, 9.483], [0.031, 8.687, 7.876], [7.431, 8.528, 7.452], [2.555, 9.706, 9.708], [3.049, 0.386, 12.301], [4.565, 7.778, 13.823], [0.649, 3.451, 6.126], [0.347, 5.81, 5.416], [7.008, 9.59, 9.811], [4.195, 2.248, 6.316], [9.213, 5.822, 5.731], [9.158, 5.789, 7.358], [6.21, 3.523, 11.68], [9.852, 1.128, 5.883], [2.635, 8.383, 11.98], [10.662, 1.377, 11.473], [8.248, 0.815, 6.056], [3.086, 7.684, 8.07], [8.273, 8.459, 6.036], [10.147, 2.132, 8.159], [10.572, 5.665, 12.779], [4.269, 3.365, 9.381], [3.798, 1.894, 8.876], [7.078, 0.946, 13.051], [0.226, 7.209, 13.292], [3.948, 6.072, 12.002], [9.573, 1.181, 21.52], [5.65, 10.017, 22.221], [2.101, 7.849, 15.511], [4.376, 2.875, 23.418], [5.849, 6.338, 21.908], [5.16, 7.249, 19.221], [9.968, 8.037, 21.184], [2.904, 4.189, 19.733], [7.67, 8.169, 17.856], [2.876, 6.765, 17.815], [7.956, 3.99, 15.249], [3.269, 7.9, 23.164], [5.345, 6.581, 16.429], [1.481, 4.551, 21.725], [5.743, 2.805, 21.878], [8.203, 1.138, 23.056], [0.811, 6.547, 21.708], [9.241, 8.846, 15.447], [4.088, 9.009, 17.592], [8.007, 0.862, 19.675], [3.029, 4.554, 23.027], [3.83, 9.855, 23.613], [9.335, 3.912, 21.173], [7.669, 6.984, 20.873], [0.41, 2.749, 21.985], [2.882, 0.842, 19.656], [6.448, 8.286, 22.71], [7.298, 6.125, 23.405], [4.235, 4.458, 21.382], [6.763, 4.523, 21.501], [4.458, 9.898, 19.794], [9.163, 9.659, 23.018], [1.574, 8.495, 22.255], [0.609, 2.574, 17.669], [1.759, 2.555, 20.241], [4.003, 8.102, 15.71], [8.621, 4.227, 19.044], [8.424, 7.759, 22.579], [8.204, 1.073, 14.173], [9.572, 2.808, 23.538], [2.976, 2.143, 14.533], [1.898, 2.884, 23.59], [1.999, 6.309, 23.469], [1.553, 0.892, 22.05], [7.105, 9.512, 20.176], [5.936, 9.227, 18.469], [9.453, 2.338, 18.81], [2.248, 6.382, 20.203], [10.66, 9.988, 21.456], [4.302, 7.928, 21.506], [9.574, 10.028, 19.664], [5.706, 2.836, 18.088], [6.586, 0.195, 23.796], [3.222, 8.169, 19.456], [1.847, 9.635, 19.988], [7.044, 2.813, 19.653], [10.7, 7.99, 18.307], [0.757, 6.203, 17.774], [9.376, 2.656, 14.394], [6.66, 0.703, 18.202], [8.335, 4.451, 22.903], [1.645, 4.264, 18.158], [6.866, 1.076, 21.491], [10.516, 2.23, 15.87], [9.757, 5.936, 19.4], [7.096, 2.89, 23.386], [9.728, 6.184, 22.915], [4.252, 1.078, 21.542], [4.454, 6.166, 23.427], [9.009, 7.99, 19.349], [3.128, 1.274, 23.189], [10.541, 6.515, 15.949], [2.008, 1.232, 17.939], [4.675, 2.8, 14.533], [0.424, 8.346, 14.786], [10.023, 4.736, 14.016], [1.138, 9.998, 14.295], [4.247, 2.396, 19.377], [6.277, 9.27, 15.996], [9.465, 5.727, 11.599], [3.828, 10.097, 15.096], [6.982, 4.481, 17.711], [7.83, 6.464, 15.637], [6.623, 5.177, 16.014], [4.578, 6.188, 17.93], [4.45, 4.543, 18.422], [9.246, 5.314, 15.618], [2.639, 0.408, 14.02], [5.42, 0.213, 15.509], [5.256, 1.797, 16.298], [7.145, 2.26, 12.103], [7.75, 8.188, 16.079], [5.129, 4.264, 15.527], [9.733, 4.549, 17.284]]}, "run_times": ["melt and quench of 2 cells with the learned potential PET-MAD, 64 runs (166 atoms): 2,433 to 7,485 s each on 4 vCPUs (AMD EPYC, Intel Xeon).", "r²SCAN relaxation, 128 runs (166 atoms): 93 to 1,123 s each on 16 vCPUs (AMD EPYC, Intel Xeon).", "HSE06 single point, 4 runs (166 atoms): 483 to 681 s each on 16 vCPUs (AMD EPYC)."]}